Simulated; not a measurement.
{"formula": "CeFe4P12", "space_group": "Im-3", "property": "relaxed structure and ground state", "method": {"name": "r²SCAN0", "program": "dft", "in_general": "The crystal is relaxed with density functional theory in a plane-wave PAW code, using r²SCAN0, a hybrid of r²SCAN with a quarter of exact exchange, with spin. DFT starts from a learned potential's guess (PET-MAD or PET-OMat) where that lies near the starting structure, and from the starting structure too where the guess goes far. A few collinear magnetic orders are tried wherever a moment survives, and the relaxation keeps the starting symmetry unless such an order lowers it. All this is at 0 K, for perfectly ordered crystals, without zero-point energy, spin–orbit coupling, a Hubbard U or long-range dispersion forces. Here r²SCAN relaxes each crystal first and searches its magnetic orders. r²SCAN0 then relaxes it again on a coarser k-mesh, and its energy is corrected to the usual mesh by the change that r²SCAN shows between the two. In HSE06, where we tested it, that leaves an error of about 2 meV per atom in an insulator, and up to 20 in a metal. Where both functionals give a crystal no moments and a gap of over 0.15 eV, and r²SCAN shows that the coarser mesh displaces its structure, that is corrected in the same way.", "caveats": ["Elemental Ce has several states of the f electrons in r²SCAN0, and we haven't checked that the lowest is found. So a formation energy is less sure than usual."]}, "notes": ["Ce's 4f electrons are in the valence. Functionals often place such levels poorly, and we haven't tested r²SCAN0 on them.", "r²SCAN0 began from r²SCAN's result, and ran on a coarser k-mesh. Its energy is corrected to the usual mesh by the change that r²SCAN shows between the two, which in a metal leaves it uncertain by 5 to 20 meV per atom.", "Elemental Ce has several states of the f electrons in r²SCAN0, and we haven't checked that the lowest is found. So a formation energy is less sure than usual."], "caution": "Some of these results are doubtful; see the notes after them.", "values": {"volume_Å3_per_atom": 13.62, "density_g_per_cm3": 5.27, "formation_energy_eV_per_atom": -0.366, "magnetic_order": "ferrimagnetic", "net_spin_moment_μB_per_formula_unit": 0.06, "largest_atomic_spin_moment_μB": 0.95}, "structure": {"cell": {"a": 7.736}, "sites": [["Ce", "2a", 0, 0, 0], ["Fe", "8c", 0.25, 0.25, 0.25], ["P", "24g", 0, 0.1489, 0.3544]], "relaxed_in": "r²SCAN0", "starting_structure": "a calculated one from the Materials Project", "before_relaxation": {"space_group": "Im-3", "cell": {"a": 7.751}, "sites": [["Ce", "2a", 0, 0, 0], ["Fe", "8c", 0.25, 0.25, 0.25], ["P", "24g", 0, 0.1509, 0.3515]]}}, "notes_on_the_results": {"notes": ["Relaxed CeFe₄P₁₂: space group Im-3, 17 atoms in the primitive cell, 13.62 Å³ per atom, 5.27 g/cm³", "Neighbours: Ce has 12 P at 2.97 Å and 8 Fe at 3.35 Å [distorted CeP₁₂ icosahedron]. Fe has 6 P at 2.24 Å and 2 Ce at 3.35 Å [FeP₆ octahedron, angles 82 to 98°]. P has 2 Fe at 2.24 Å, 2 P at 2.25 and 2.30 Å and 1 Ce at 2.97 Å. The shortest Fe–Fe distance is 3.87 Å.", "Formation energy: −0.366 eV per atom, from distorted fcc Ce (space group I4/mmm, ferromagnetic in the lowest state that our search found in r²SCAN0), ferromagnetic bcc Fe (space group Im-3m) and black P (space group Cmce; measured enthalpies usually start from red P or else from white P, which lies higher).", "Magnetism: ferrimagnetic, with a net moment of 0.06 μB per formula unit (μ₀M = 0.003 T). The moments within atomic spheres, whose radii are about 0.4 of each atom's shortest bond and so grow with it, are Ce 0.95, Fe −0.28 μB. r²SCAN gives smaller moments or none. These came from a start with parallel high spins in r²SCAN0, which ended 19 meV per atom below its run from r²SCAN's state, before any atom moved. Opposed spins of that size weren't tried, so they may lie lower.", "A second start, with a U on the open shells, didn't converge in at least one of the states that were compared. So a lower state may have been missed, which can lie 0.2 eV per atom below this one.", "r²SCAN had relaxed the crystal to 13.75 Å³ per atom.", "Band gap (r²SCAN0): not settled. The run ends with no gap, but an unscreened hybrid keeps a slight overlap of bands that its start had, so a gap of a few tenths of an eV isn't ruled out."]}, "run_times": {"this_calculation": ["r²SCAN single point, 8 runs (17 atoms): from 6 s (32 k-points) to 79 s (6×6×6 k-mesh, spin-polarised) on 4 vCPUs, summing to 5.4 min.", "r²SCAN relaxation (17 atoms, 5×5×5 k-mesh, 4 steps): 13 s on 16 vCPUs (AMD EPYC).", "r²SCAN0 single point, 2 runs (17 atoms, 32 k-points): 33 s and 3.3 min (spin-polarised) on 16 vCPUs (AMD EPYC).", "PBEsol+U single point, 3 runs (17 atoms, 3×3×3 k-mesh, spin-polarised): 10 to 81 s each on 4 vCPUs (Intel Xeon), summing to 2.0 min.", "PBEsol+U search for the lowest filling of the orbitals (17 atoms, 3×3×3 k-mesh, spin-polarised, light settings): 27 s on 4 vCPUs (Intel Xeon).", "r²SCAN0 single point, with its SCF unconverged, 2 runs (17 atoms, 32 k-points, spin-polarised): 59 to 67 s each on 16 vCPUs.", "r²SCAN0 relaxation, 2 runs (17 atoms, 32 k-points): 2.0 min (5 steps) and 5.8 min (spin-polarised, 6 steps) on 16 vCPUs (AMD EPYC).", "Together these used 4.2 vCPU-hours."]}}